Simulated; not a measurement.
{"material": "amorphous La₀.₇Ta₀.₃O₁.₈ on InP", "family": "amorphous insulators on silicon, germanium and other cubic channels", "design": {"channel": "InP", "host": "La", "guest": "Ta", "share": 0.3, "nitrogen": 0}, "what": "one periodic stack of amorphous La₀.₇Ta₀.₃O₁.₈ and InP(001), with two interfaces", "formula": "In48La32Ta14O95P40", "method": "A stack is periodic, with two abrupt interfaces on InP(001), and has no native oxide, interlayer, hydrogen or fixed charge. Both of the channel's faces end in In. The insulator has just enough extra anions to take the electrons of the faces' cut bonds. The insulator was melted and quenched between the faces by the learned potential PET-MAD, with every mass set to 25 u, under restraints that keep the channel whole, its back bonds free of anions, the anions apart and the film unpolarised. Then r²SCAN relaxed it for up to about eight steps at one k-point, with the channel's inner planes held, and lined up the two sides by the potentials at their atoms. The insulator's edges are medians over 6 cells of the glass alone, which PET-MAD quenched and r²SCAN relaxed. They are from PBE0 with 1/ε∞ of exact exchange, in one snapshot of PET-MAD's zero-point and 300 K vibrations. The channel's edges are HSE06's at r²SCAN's lattice, with the valence edge raised as spin–orbit coupling raises r²SCAN's. The code is our DFT code, but for the channel's lattice and spin–orbit shift and the glass's ε∞, which are VASP's.", "check_against_measurements": {"summary": "This method failed its check, against internal photoemission from one group on 12 channels and photoemission from seven groups on silicon. Between channels, a change in the insulator's conduction edge over the channel's valence edge was 0.68 eV off (root mean square), where 0.5 was allowed and predicting no change gives 0.70. A change of insulator was 0.69 eV off for electrons, against 0.64, and 0.87 for holes, against 0.92. Without silica, both were about twice as far off as predicting no change. Against internal photoemission, the conduction edges of insulators other than silica lay 0.5 eV too low on silicon, on average, and 0.5 eV too high on germanium. Barriers for holes were 0.7 eV too high on average, and Al₂O₃'s and HfO₂'s on silicon 0.9 to 2.3 eV too high. Nine of the alloy channels weren't compared, SiGe among them. The channel's gap, which the barrier for electrons subtracts, is unchecked, as are the density, the permittivity and the bonds.", "properties": {}}, "caveats": ["The potential feels no long-range field, and it sets where the ions near the interface end up, and so the interface's dipole. Melting eight pairs again in r²SCAN moved their mean barriers by up to 0.7 eV, and the standard errors leave that out.", "A stack has a gap if r²SCAN gives it over 0.3 eV at its one k-point. The others are averaged in, and the mean is unsound if they are the majority.", "By our own rule, a cell is partly crystallised if its cations' strongest Bragg peak is over half a perfect crystal's. Glassy ones have 0.15 to 0.4 of it, and some lie between.", "The hybrid's gaps of these glasses can miss those of real films by about 2 eV either way. Silica's is 9.9 eV against a measured 8.9 (Afanas'ev and Stesmans, 2000)."], "this_stack": {"electron_barrier_ev": 3.142, "hole_barrier_ev": 1.199, "r2scan_gap_at_one_k_point_ev": 1.874}, "mean_of_all_stacks": {"electron_barrier_ev": 2.581, "hole_barrier_ev": 1.76, "percent_with_a_gap": 100.0}, "partly_crystallised": false, "strongest_bragg_peak_of_the_cations": 0.241, "mean_atom_of_the_channel_faces": {"bonds_to_insulator_anions": 2.062, "bonds_to_insulator_cations": 0.0, "bonds_along_the_face": 0.0, "share_with_under_four_bonds": 0.125}, "largest_force_left_ev_angstrom": 0.216, "quench_ps": 13.8, "structure_from_learned_potential": {"lattice_angstrom": [[11.81, 0.0, 0.0], [0.0, 11.81, 0.0], [0.0, 0.0, 33.84]], "sites_fractional": [["In", 0.0253, 0.0262, 0.4334], ["In", 0.2455, 0.2606, 0.4311], ["In", 0.0103, 0.4908, 0.4394], ["In", 0.2291, 0.7353, 0.4368], ["In", 0.5217, 0.0282, 0.442], ["In", 0.7671, 0.2507, 0.4383], ["In", 0.4864, 0.4652, 0.4464], ["In", 0.7643, 0.7582, 0.4298], ["P", 0.122, 0.3806, 0.3877], ["P", 0.3803, 0.1254, 0.3945], ["P", 0.1266, 0.8753, 0.392], ["P", 0.3774, 0.6171, 0.3982], ["P", 0.6271, 0.3734, 0.3965], ["P", 0.8771, 0.1221, 0.3901], ["P", 0.6188, 0.8791, 0.3966], ["P", 0.8811, 0.6181, 0.3939], ["In", 0.9989, 0.2495, 0.3469], ["In", 0.2545, 0.0012, 0.3491], ["In", 0.0005, 0.751, 0.3485], ["In", 0.2556, 0.5058, 0.3486], ["In", 0.5025, 0.2523, 0.3498], ["In", 0.7481, 0.9983, 0.3484], ["In", 0.4936, 0.7454, 0.3511], ["In", 0.7469, 0.4974, 0.3499], ["P", 0.125, 0.125, 0.3054], ["P", 0.375, 0.375, 0.3054], ["P", 0.125, 0.625, 0.3054], ["P", 0.375, 0.875, 0.3054], ["P", 0.625, 0.125, 0.3054], ["P", 0.875, 0.375, 0.3054], ["P", 0.625, 0.625, 0.3054], ["P", 0.875, 0.875, 0.3054], ["In", 0.0, 0.0, 0.2617], ["In", 0.25, 0.25, 0.2617], ["In", 0.0, 0.5, 0.2617], ["In", 0.25, 0.75, 0.2617], ["In", 0.5, 0.0, 0.2617], ["In", 0.75, 0.25, 0.2617], ["In", 0.5, 0.5, 0.2617], ["In", 0.75, 0.75, 0.2617], ["P", 0.125, 0.375, 0.2181], ["P", 0.375, 0.125, 0.2181], ["P", 0.125, 0.875, 0.2181], ["P", 0.375, 0.625, 0.2181], ["P", 0.625, 0.375, 0.2181], ["P", 0.875, 0.125, 0.2181], ["P", 0.625, 0.875, 0.2181], ["P", 0.875, 0.625, 0.2181], ["In", 0.0, 0.25, 0.1745], ["In", 0.25, 0.0, 0.1745], ["In", 0.0, 0.75, 0.1745], ["In", 0.25, 0.5, 0.1745], ["In", 0.5, 0.25, 0.1745], ["In", 0.75, 0.0, 0.1745], ["In", 0.5, 0.75, 0.1745], ["In", 0.75, 0.5, 0.1745], ["P", 0.125, 0.125, 0.1309], ["P", 0.375, 0.375, 0.1309], ["P", 0.125, 0.625, 0.1309], ["P", 0.375, 0.875, 0.1309], ["P", 0.625, 0.125, 0.1309], ["P", 0.875, 0.375, 0.1309], ["P", 0.625, 0.625, 0.1309], ["P", 0.875, 0.875, 0.1309], ["In", 0.0022, 0.995, 0.0867], ["In", 0.2477, 0.252, 0.0872], ["In", 0.0057, 0.4925, 0.0841], ["In", 0.2528, 0.744, 0.0872], ["In", 0.5081, 0.9927, 0.0886], ["In", 0.7594, 0.2456, 0.0887], ["In", 0.5014, 0.5016, 0.0891], ["In", 0.7553, 0.7462, 0.0852], ["P", 0.1389, 0.3728, 0.0343], ["P", 0.3775, 0.1192, 0.0493], ["P", 0.1158, 0.8564, 0.0436], ["P", 0.3924, 0.6333, 0.0431], ["P", 0.6313, 0.373, 0.0482], ["P", 0.889, 0.1318, 0.0414], ["P", 0.6374, 0.8811, 0.0403], ["P", 0.8783, 0.6157, 0.038], ["In", 0.0447, 0.2062, 0.9939], ["In", 0.2641, 0.9768, 0.0114], ["In", 0.0123, 0.7292, 0.9913], ["In", 0.3086, 0.4812, 0.9998], ["In", 0.503, 0.2457, 0.0094], ["In", 0.7382, 0.0382, 0.9998], ["In", 0.4987, 0.778, 0.9961], ["In", 0.7322, 0.4999, 0.0004], ["O", 0.5751, 0.3694, 0.708], ["La", 0.6696, 0.0112, 0.6023], ["O", 0.0684, 0.1604, 0.5386], ["O", 0.6444, 0.8827, 0.5351], ["O", 0.4081, 0.3931, 0.5517], ["O", 0.8682, 0.8538, 0.5576], ["La", 0.5829, 0.3233, 0.6307], ["La", 0.4432, 0.7932, 0.5212], ["O", 0.368, 0.3083, 0.6267], ["O", 0.1731, 0.9249, 0.9071], ["O", 0.815, 0.5893, 0.8235], ["O", 0.8296, 0.3451, 0.7226], ["O", 0.4083, 0.6542, 0.7053], ["O", 0.6449, 0.6279, 0.522], ["O", 0.6341, 0.8967, 0.9251], ["O", 0.7317, 0.7309, 0.8912], ["La", 0.7881, 0.4623, 0.5253], ["O", 0.1284, 0.6638, 0.9542], ["La", 0.0096, 0.0049, 0.724], ["La", 0.5139, 0.9962, 0.822], ["O", 0.6023, 0.1322, 0.9776], ["La", 0.8127, 0.7951, 0.819], ["Ta", 0.5226, 0.5119, 0.5421], ["O", 0.6975, 0.742, 0.5977], ["La", 0.2904, 0.7543, 0.9234], ["O", 0.3199, 0.127, 0.9125], ["O", 0.8143, 0.0186, 0.9446], ["O", 0.938, 0.1541, 0.6663], ["O", 0.1839, 0.549, 0.7802], ["O", 0.3041, 0.4182, 0.8691], ["O", 0.5941, 0.4073, 0.4968], ["O", 0.0047, 0.7706, 0.8223], ["O", 0.3478, 0.4171, 0.7148], ["O", 0.1636, 0.0807, 0.9772], ["O", 0.4943, 0.5145, 0.6524], ["La", 0.2508, 0.4924, 0.6486], ["O", 0.7311, 0.6923, 0.7549], ["La", 0.0215, 0.7651, 0.5226], ["Ta", 0.0052, 0.2586, 0.5019], ["O", 0.509, 0.2075, 0.8106], ["O", 0.7975, 0.3063, 0.6343], ["La", 0.31, 0.2236, 0.8433], ["O", 0.6041, 0.8111, 0.832], ["La", 0.8175, 0.9977, 0.508], ["O", 0.1272, 0.1542, 0.4609], ["Ta", 0.7951, 0.8696, 0.9203], ["O", 0.6513, 0.1339, 0.4681], ["O", 0.321, 0.5489, 0.9431], ["O", 0.3262, 0.0311, 0.8219], ["La", 0.0201, 0.5801, 0.8206], ["O", 0.2099, 0.6455, 0.8665], ["O", 0.867, 0.6344, 0.5409], ["O", 0.4308, 0.5751, 0.4953], ["O", 0.1449, 0.5384, 0.6958], ["O", 0.4208, 0.3622, 0.9754], ["La", 0.9512, 0.1973, 0.5985], ["O", 0.8785, 0.3855, 0.4655], ["O", 0.8612, 0.9245, 0.8744], ["La", 0.4885, 0.7182, 0.6383], ["La", 0.4493, 0.2378, 0.7448], ["O", 0.4766, 0.6386, 0.8713], ["La", 0.4802, 0.4537, 0.9132], ["O", 0.2891, 0.2859, 0.7783], ["O", 0.6775, 0.4897, 0.9453], ["O", 0.1594, 0.8978, 0.5592], ["La", 0.8876, 0.135, 0.8834], ["O", 0.3294, 0.7526, 0.7873], ["O", 0.5652, 0.1778, 0.5819], ["Ta", 0.5612, 0.7678, 0.8869], ["La", 0.6884, 0.9741, 0.7095], ["O", 0.5642, 0.8311, 0.6864], ["La", 0.2203, 0.0206, 0.5123], ["La", 0.1359, 0.3773, 0.7446], ["Ta", 0.6332, 0.2677, 0.8473], ["O", 0.95, 0.3852, 0.789], ["O", 0.1874, 0.3977, 0.5756], ["O", 0.3509, 0.3621, 0.4651], ["La", 0.5143, 0.2124, 0.5183], ["O", 0.6691, 0.1517, 0.67], ["O", 0.3861, 0.15, 0.6877], ["Ta", 0.8872, 0.2401, 0.7751], ["O", 0.7719, 0.2928, 0.8786], ["La", 0.2462, 0.4946, 0.5105], ["Ta", 0.8095, 0.2297, 0.6845], ["Ta", 0.2893, 0.2806, 0.5797], ["Ta", 0.2247, 0.7685, 0.5877], ["La", 0.5209, 0.0729, 0.9188], ["O", 0.0334, 0.1918, 0.9332], ["O", 0.1135, 0.6205, 0.4678], ["O", 0.9255, 0.3276, 0.5444], ["O", 0.4684, 0.6301, 0.5723], ["Ta", 0.8699, 0.7286, 0.7238], ["O", 0.2042, 0.1642, 0.6073], ["O", 0.8991, 0.1375, 0.8161], ["O", 0.0673, 0.7289, 0.5957], ["O", 0.8086, 0.7981, 0.4851], ["O", 0.2387, 0.6738, 0.5447], ["O", 0.8439, 0.8816, 0.7459], ["Ta", 0.1708, 0.0796, 0.917], ["O", 0.8113, 0.0923, 0.569], ["O", 0.5548, 0.9603, 0.7591], ["La", 0.1685, 0.7032, 0.7319], ["O", 0.1017, 0.3797, 0.4849], ["O", 0.3201, 0.1895, 0.5353], ["Ta", 0.7392, 0.7484, 0.5451], ["O", 0.124, 0.1325, 0.8673], ["O", 0.5098, 0.2614, 0.8888], ["O", 0.1644, 0.0489, 0.6819], ["O", 0.7244, 0.2925, 0.7966], ["O", 0.2794, 0.6913, 0.6343], ["O", 0.8824, 0.7892, 0.9563], ["O", 0.9776, 0.501, 0.884], ["O", 0.1327, 0.8929, 0.759], ["O", 0.6115, 0.4309, 0.8513], ["Ta", 0.2456, 0.1676, 0.6637], ["O", 0.4468, 0.8823, 0.8844], ["O", 0.3668, 0.8813, 0.9753], ["La", 0.7849, 0.5013, 0.8857], ["O", 0.8119, 0.6744, 0.6768], ["O", 0.3777, 0.8427, 0.5827], ["La", 0.8974, 0.7847, 0.6292], ["O", 0.0121, 0.9427, 0.4878], ["O", 0.6513, 0.1031, 0.8644], ["O", 0.1742, 0.2993, 0.6787], ["O", 0.6362, 0.4409, 0.574], ["O", 0.8913, 0.1658, 0.4791], ["O", 0.9948, 0.8046, 0.6937], ["La", 0.5152, 0.762, 0.7524], ["La", 0.1543, 0.4961, 0.91], ["O", 0.7883, 0.9423, 0.6469], ["O", 0.4417, 0.0178, 0.4961], ["O", 0.2844, 0.8354, 0.4827], ["La", 0.191, 0.8837, 0.821], ["O", 0.0266, 0.2009, 0.7501], ["O", 0.5345, 0.547, 0.7608], ["Ta", 0.4763, 0.5011, 0.7095], ["La", 0.734, 0.4866, 0.7722], ["La", 0.3424, 0.5739, 0.8211], ["O", 0.9684, 0.6314, 0.75], ["O", 0.8147, 0.1277, 0.7341], ["O", 0.5097, 0.7095, 0.9408]]}, "structure_after_r2scan": {"lattice_angstrom": [[11.81, 0.0, 0.0], [0.0, 11.81, 0.0], [0.0, 0.0, 33.84]], "sites_fractional": [["In", 0.0196, 0.0238, 0.4345], ["In", 0.2383, 0.2597, 0.4353], ["In", 0.012, 0.491, 0.4403], ["In", 0.2241, 0.7329, 0.4399], ["In", 0.5152, 0.0224, 0.4422], ["In", 0.7621, 0.251, 0.4369], ["In", 0.4772, 0.4756, 0.4457], ["In", 0.7545, 0.7595, 0.4278], ["P", 0.1222, 0.3796, 0.3887], ["P", 0.3749, 0.1275, 0.3955], ["P", 0.126, 0.8748, 0.3932], ["P", 0.3728, 0.6209, 0.3983], ["P", 0.6227, 0.3769, 0.3964], ["P", 0.8752, 0.1221, 0.39], ["P", 0.612, 0.8809, 0.3937], ["P", 0.8794, 0.62, 0.3945], ["In", 0.999, 0.2492, 0.3476], ["In", 0.2537, 0.0004, 0.3502], ["In", 0.0005, 0.7516, 0.3493], ["In", 0.2546, 0.5043, 0.3491], ["In", 0.5008, 0.2515, 0.3509], ["In", 0.7475, 0.9984, 0.3482], ["In", 0.4916, 0.744, 0.3503], ["In", 0.7467, 0.4973, 0.3505], ["P", 0.125, 0.125, 0.3054], ["P", 0.375, 0.375, 0.3054], ["P", 0.125, 0.625, 0.3054], ["P", 0.375, 0.875, 0.3054], ["P", 0.625, 0.125, 0.3054], ["P", 0.875, 0.375, 0.3054], ["P", 0.625, 0.625, 0.3054], ["P", 0.875, 0.875, 0.3054], ["In", 0.0, 0.0, 0.2617], ["In", 0.25, 0.25, 0.2617], ["In", 0.0, 0.5, 0.2617], ["In", 0.25, 0.75, 0.2617], ["In", 0.5, 0.0, 0.2617], ["In", 0.75, 0.25, 0.2617], ["In", 0.5, 0.5, 0.2617], ["In", 0.75, 0.75, 0.2617], ["P", 0.125, 0.375, 0.2181], ["P", 0.375, 0.125, 0.2181], ["P", 0.125, 0.875, 0.2181], ["P", 0.375, 0.625, 0.2181], ["P", 0.625, 0.375, 0.2181], ["P", 0.875, 0.125, 0.2181], ["P", 0.625, 0.875, 0.2181], ["P", 0.875, 0.625, 0.2181], ["In", 0.0, 0.25, 0.1745], ["In", 0.25, 0.0, 0.1745], ["In", 0.0, 0.75, 0.1745], ["In", 0.25, 0.5, 0.1745], ["In", 0.5, 0.25, 0.1745], ["In", 0.75, 0.0, 0.1745], ["In", 0.5, 0.75, 0.1745], ["In", 0.75, 0.5, 0.1745], ["P", 0.125, 0.125, 0.1309], ["P", 0.375, 0.375, 0.1309], ["P", 0.125, 0.625, 0.1309], ["P", 0.375, 0.875, 0.1309], ["P", 0.625, 0.125, 0.1309], ["P", 0.875, 0.375, 0.1309], ["P", 0.625, 0.625, 0.1309], ["P", 0.875, 0.875, 0.1309], ["In", 0.0001, 0.9967, 0.0864], ["In", 0.2446, 0.2549, 0.0872], ["In", 0.0019, 0.4956, 0.084], ["In", 0.2514, 0.7451, 0.0862], ["In", 0.5061, 0.9943, 0.088], ["In", 0.7558, 0.2485, 0.0887], ["In", 0.496, 0.5071, 0.0881], ["In", 0.7524, 0.7481, 0.085], ["P", 0.1331, 0.3773, 0.036], ["P", 0.3751, 0.1231, 0.0501], ["P", 0.1127, 0.8593, 0.043], ["P", 0.3924, 0.6411, 0.0413], ["P", 0.6268, 0.376, 0.0487], ["P", 0.8805, 0.1311, 0.0422], ["P", 0.6344, 0.8828, 0.0399], ["P", 0.872, 0.6179, 0.0383], ["In", 0.0339, 0.2129, 0.9969], ["In", 0.2604, 0.9835, 0.0113], ["In", 0.9983, 0.7384, 0.9912], ["In", 0.2983, 0.4891, 0.0001], ["In", 0.4964, 0.2531, 0.0091], ["In", 0.7283, 0.0425, 0.999], ["In", 0.5009, 0.7928, 0.9902], ["In", 0.7206, 0.507, 0.0003], ["O", 0.5521, 0.3832, 0.7221], ["La", 0.6148, 0.0204, 0.5968], ["O", 0.0422, 0.1564, 0.5418], ["O", 0.624, 0.8856, 0.5398], ["O", 0.4118, 0.3995, 0.5509], ["O", 0.857, 0.8585, 0.5548], ["La", 0.574, 0.3493, 0.6307], ["La", 0.4272, 0.7922, 0.525], ["O", 0.3721, 0.3194, 0.6336], ["O", 0.1513, 0.9287, 0.9149], ["O", 0.7889, 0.5851, 0.8236], ["O", 0.806, 0.3445, 0.7252], ["O", 0.3786, 0.6566, 0.7078], ["O", 0.6283, 0.6395, 0.5169], ["O", 0.6129, 0.8901, 0.9298], ["O", 0.7105, 0.7316, 0.8913], ["La", 0.7803, 0.4701, 0.5195], ["O", 0.1122, 0.6685, 0.9549], ["La", 0.9829, 0.9982, 0.7236], ["La", 0.4775, 0.9931, 0.8221], ["O", 0.5891, 0.1328, 0.9782], ["La", 0.7884, 0.7914, 0.8192], ["Ta", 0.5191, 0.521, 0.541], ["O", 0.7025, 0.7203, 0.5928], ["La", 0.2733, 0.7608, 0.9241], ["O", 0.2986, 0.1318, 0.9124], ["O", 0.7961, 0.0201, 0.9436], ["O", 0.9001, 0.1454, 0.6644], ["O", 0.1587, 0.5557, 0.7763], ["O", 0.2841, 0.4233, 0.8685], ["O", 0.5881, 0.4183, 0.4933], ["O", 0.9769, 0.7645, 0.8213], ["O", 0.3197, 0.4127, 0.7132], ["O", 0.1581, 0.0945, 0.9808], ["O", 0.49, 0.5195, 0.6591], ["La", 0.2287, 0.4717, 0.6462], ["O", 0.6966, 0.6806, 0.7543], ["La", 0.019, 0.7692, 0.5225], ["Ta", 0.9955, 0.259, 0.5036], ["O", 0.4776, 0.206, 0.8131], ["O", 0.7761, 0.315, 0.6369], ["La", 0.2753, 0.2231, 0.8423], ["O", 0.5818, 0.8139, 0.8318], ["La", 0.8024, 0.0068, 0.5085], ["O", 0.1184, 0.152, 0.4631], ["Ta", 0.7743, 0.8683, 0.921], ["O", 0.6435, 0.1339, 0.4659], ["O", 0.3004, 0.5488, 0.9431], ["O", 0.2895, 0.0309, 0.8236], ["La", 0.9911, 0.5723, 0.8158], ["O", 0.193, 0.66, 0.8673], ["O", 0.8578, 0.6431, 0.5285], ["O", 0.4138, 0.5781, 0.4964], ["O", 0.1123, 0.5197, 0.692], ["O", 0.4098, 0.3688, 0.9768], ["La", 0.9073, 0.2039, 0.5992], ["O", 0.8773, 0.3861, 0.4633], ["O", 0.8384, 0.9229, 0.8747], ["La", 0.4619, 0.7178, 0.6427], ["La", 0.4254, 0.2323, 0.7453], ["O", 0.4635, 0.6352, 0.8696], ["La", 0.4573, 0.4564, 0.9119], ["O", 0.2632, 0.285, 0.7778], ["O", 0.6639, 0.4935, 0.9458], ["O", 0.1492, 0.8953, 0.5602], ["La", 0.8743, 0.131, 0.8834], ["O", 0.3241, 0.7662, 0.7945], ["O", 0.495, 0.2034, 0.5796], ["Ta", 0.5419, 0.7658, 0.8858], ["La", 0.6537, 0.9812, 0.7078], ["O", 0.5344, 0.833, 0.6884], ["La", 0.2095, 0.0275, 0.517], ["La", 0.1136, 0.3698, 0.7411], ["Ta", 0.6098, 0.2582, 0.8484], ["O", 0.9376, 0.3754, 0.7905], ["O", 0.2069, 0.3754, 0.5802], ["O", 0.3574, 0.355, 0.4661], ["La", 0.4937, 0.2283, 0.5087], ["O", 0.6322, 0.1749, 0.6742], ["O", 0.3449, 0.1274, 0.6948], ["Ta", 0.8659, 0.2371, 0.7757], ["O", 0.7497, 0.2839, 0.8794], ["La", 0.2415, 0.4824, 0.5175], ["Ta", 0.7816, 0.2312, 0.6871], ["Ta", 0.3253, 0.2644, 0.583], ["Ta", 0.2038, 0.7642, 0.5914], ["La", 0.4977, 0.0721, 0.9208], ["O", 0.0132, 0.1914, 0.9372], ["O", 0.111, 0.6178, 0.4695], ["O", 0.9137, 0.3377, 0.5436], ["O", 0.4613, 0.6299, 0.5743], ["Ta", 0.829, 0.7243, 0.7224], ["O", 0.2509, 0.1336, 0.6057], ["O", 0.8844, 0.1323, 0.8159], ["O", 0.0446, 0.7368, 0.5976], ["O", 0.7749, 0.8206, 0.4818], ["O", 0.2179, 0.6644, 0.5495], ["O", 0.8053, 0.877, 0.744], ["Ta", 0.1504, 0.0845, 0.9203], ["O", 0.7613, 0.11, 0.5669], ["O", 0.5249, 0.9714, 0.7584], ["La", 0.1264, 0.6946, 0.7228], ["O", 0.1006, 0.3733, 0.4857], ["O", 0.3066, 0.2012, 0.5294], ["Ta", 0.7299, 0.7536, 0.5411], ["O", 0.0954, 0.1331, 0.871], ["O", 0.4978, 0.2647, 0.8925], ["O", 0.1237, 0.03, 0.6735], ["O", 0.7039, 0.278, 0.7979], ["O", 0.2521, 0.6844, 0.6379], ["O", 0.8615, 0.7923, 0.9583], ["O", 0.9568, 0.4977, 0.8817], ["O", 0.1058, 0.8802, 0.7561], ["O", 0.5955, 0.4252, 0.8465], ["Ta", 0.2218, 0.1438, 0.6621], ["O", 0.4274, 0.8814, 0.8858], ["O", 0.3666, 0.8984, 0.9736], ["La", 0.7652, 0.4923, 0.8847], ["O", 0.7729, 0.6831, 0.6738], ["O", 0.3603, 0.8371, 0.5873], ["La", 0.8656, 0.7973, 0.6281], ["O", 0.9997, 0.943, 0.4879], ["O", 0.6193, 0.0938, 0.8645], ["O", 0.149, 0.2801, 0.672], ["O", 0.6367, 0.4481, 0.5706], ["O", 0.8814, 0.171, 0.4789], ["O", 0.958, 0.8039, 0.6918], ["La", 0.4902, 0.7668, 0.7541], ["La", 0.1337, 0.5087, 0.9078], ["O", 0.7293, 0.9487, 0.6401], ["O", 0.4344, 0.0182, 0.4959], ["O", 0.2693, 0.8348, 0.4861], ["La", 0.1665, 0.8698, 0.8191], ["O", 0.0011, 0.1953, 0.7469], ["O", 0.4846, 0.5546, 0.768], ["Ta", 0.4442, 0.5045, 0.7142], ["La", 0.6806, 0.4769, 0.7777], ["La", 0.3196, 0.577, 0.819], ["O", 0.9366, 0.6304, 0.7463], ["O", 0.7891, 0.1248, 0.7341], ["O", 0.4857, 0.7032, 0.9395]]}, "definitions": "The barrier for holes is the channel's valence edge less the insulator's, and that for electrons is the insulator's conduction edge less the channel's. By our own rule, the glass's valence edge passes over one filled level for every 20 anions, which in oxides usually puts it 0.2 to 0.7 eV under the highest, and with nitrogen can put it further. Its conduction edge passes over up to as many empty levels that are spread over fewer than ten atoms.", "run_times": ["r²SCAN and HSE06 on the channel's crystal in our DFT code (8 atoms): 28 s on 16 vCPUs (AMD EPYC).", "melt, quench and vibrations of the glass with PET-MAD, 6 runs (95 atoms): 2,157 to 3,503 s each on 4 vCPUs (AMD EPYC).", "r²SCAN relaxation of the glass in our DFT code, 6 runs (95 atoms): 153 to 1,189 s each on 16 vCPUs (AMD EPYC, Intel Xeon).", "levels of the glass in our DFT code, once with HSE06 and twice with dielectric-dependent PBE0, 6 runs (95 atoms): 379 to 467 s each on 16 vCPUs (AMD EPYC, Intel Xeon).", "melt and quench of the insulator on the channel with PET-MAD, 10 runs (229 atoms): 446 to 1,951 s each on 16 vCPUs (AMD EPYC, Intel Xeon).", "r²SCAN relaxation of the stack in our DFT code, 10 runs (229 atoms): 305 to 992 s each on 16 vCPUs (AMD EPYC, Intel Xeon)."]}